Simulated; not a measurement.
{"formula": "FrSc(SeO4)2", "space_group": "P-3", "property": "point defect", "of": {"defect": "Fr vacancy"}, "method": {"name": "r²SCAN supercell at one k-point, searched from several starting structures in PBEsol, corrected for its size, and set against HSE06's band edges", "program": "VASP 6.6.1, with our DFT code for the band edges and the permittivity, and pydefect 0.10.1 for the correction", "known_error": "This sort of defect wasn't checked systematically, but donors' levels deeper than 0.1 eV were 0.4 eV from measured ones on average, and anion vacancies' 0.6 eV; formation energies were 0.5 eV off for Schottky and Frenkel pairs, nearly all in halides, and a like calculation of neutral oxygen vacancies was 0.8 eV off."}, "notes": ["Charges from +3 to −1 were calculated, in a supercell of 48 atoms whose images lie 10.5 Å apart. There, at one mean-value k-point, away from Γ, VASP relaxed 14 defect structures with PBEsol, and then, with r²SCAN, the best at each charge that the defect held. A relaxation stops, often at its first step in the second functional, once it is predicted to gain under 4 meV more in the first or 8 meV in the second, and that gain is counted. One that runs out of steps may have up to 50 meV left. The size correction (after Kumagai and Oba) uses a static permittivity of 7.2 to 7.3 by axis.", "The band edges are HSE06's, by our DFT code, 6.2 eV apart. Aligned by the mean electrostatic potential, HSE06's valence-band top lies 0.83 eV below r²SCAN's, and its conduction-band bottom 0.55 eV above r²SCAN's, whose gap is 4.83 eV with the supercell's settings. These values leave out spin–orbit coupling, which narrows the ground state's gap by 0.04 eV. Unless it is said below, a deep level stays put while those edges move, so its depth changes by that edge's shift.", "The remaining notes are on the crystal's structure and ground state.", "Nearly all the compounds of Fr from which the hull is built are copies of like elements' compounds, so a missing competing phase is likelier than usual.", "The gap in r²SCAN is typically 20 to 30% too narrow, by our tests."], "caution": "Some of these results are doubtful; see the notes after them.", "structure": {"cell": {"a": 5.263, "c": 9.144}, "sites": [["Fr", "1a", 0, 0, 0], ["Sc", "1b", 0, 0, 0.5], ["Se", "2d", "1/3", "2/3", 0.304], ["O", "2d", "1/3", "2/3", 0.1271], ["O", "6g", 0.0678, 0.3486, 0.3646]], "relaxed_in": "r²SCAN", "starting_structure": "a guess, made by putting other elements into another crystal's structure, with its cell estimated from like compounds, by learned potentials and a fit to DFT's volumes"}, "values": {"stable_charges": null, "transition_levels": null, "formation_energy_with_fermi_level_at_valence_band_top_eV": null, "formation_energy_with_fermi_level_in_mid_gap_eV": null}, "ground_state": {"method": "r²SCAN", "program": "our DFT code", "energy_above_hull_meV_per_atom": 0, "magnetic_order": "none"}, "notes_on_the_results": {"notes": ["The defect's levels aren't settled, since at a charge of +2 and +1 the whole cell rearranged. Started from the same rearrangement, the perfect supercell gains nothing that matters in PBEsol, so the rearrangement is the defect's own, and reaches too far for this cell.", "The study goes on without counting those runs of the defect, so none of the numbers below is settled. As the Fermi level rises through the gap, the defect's charge goes from 0 to −1. (0/−1) lies 1.80 eV above the valence-band top and 4.41 eV below the conduction-band bottom: its hole traps itself on a single O (one with 2 Fr and 1 Se neighbours). That comes from the closed shell's own orbital, counted from the band edge, which avoids the self-interaction that spreads such a carrier. This level moves with that edge, so HSE06's shift is no part of its depth. A missing state could only deepen the acceptor level.", "At a charge of −1, its 12 nearest O (at first 3.25 to 3.74 Å away) move about 0.05 Å outwards. At a charge of 0 the defect has the trapped hole. 79% of its orbital is on one O, with 13% on another O nearby. The first O's bond to Se, of 1.62 Å, lengthens by 0.10 Å, and its 2 bonds to Fr, of 3.20 Å, lengthen by between 0.10 and 0.28 Å.", "Formation energy, not settled: 0.82 eV with the Fermi level in mid-gap (2.13 eV at the valence-band top and −2.28 eV at the conduction-band bottom), with a chemical potential, counted from the element at 0 K, of −3.85 eV for Fr, in equilibrium with solid SeO₂ from the Materials Project, solid Sc₂(SeO₃)₂(SeO₄) from the Materials Project and solid FrSc(SeO₃)₂ (structure by analogy). By these energies the crystal can't form from O₂ at 1000 K and 1 bar (−1.10 eV for O), so the growth that needs the least of that gas is taken, whether or not it is the best. Under the conditions that favour it least, it costs 0.45 eV more. Where the energy is below zero, the defect would form until it had moved the Fermi level.", "At a charge of 0 the defect can capture an electron from the conduction-band bottom, which frees 4.41 eV. Its luminescence isn't settled, since its levels aren't, so these numbers are only for information. The atoms then move, by 4.7 amu^½ Å in mass-weighted distance, and give 1.49 eV to phonons, so the emission peaks at 2.92 eV. Of that relaxation, 0.43 eV is the correction for the cell's size, mostly for the ions' polarisation beyond it. The motion and its forces are only those within the cell. By the forces that set off that motion, the phonons' mean energy is 69 meV, and so the Huang–Rhys factor is 22. That makes the band 0.75 eV wide at half its height in the cold, and 0.81 eV at 300 K. The two states' parabolas cross 1.4 eV up, which is the classical barrier to capture without light. Any error in HSE06's gap passes into these energies.", "At a charge of +2 and +1 at least one starting structure didn't settle, or rearranged the whole cell, and is left out.", "These further numbers aren't settled. States at a charge of +2 and +1 aren't counted, since the whole cell rearranged. If they are counted, then by r²SCAN's own states, at +3, +2, +1, 0 and −1, without the trapped one, (+1/−1) lies 1.59 eV above the valence-band top, and the uncounted state at a charge of +2 misses being stable by 2.37 eV. A carrier in a wide orbital is counted from its band edge there, and moves with it from r²SCAN to HSE06. The energy of so spread a hole depends on the cell. At its one k-point, the perfect crystal's highest filled level lies 0.05 eV below the valence-band top."]}, "run_times": {"this_property": ["Our DFT code, r²SCAN single point (12 atoms, 48 k-points): 10 s on 4 vCPUs (Intel Xeon).", "Our DFT code, HSE06 single point (12 atoms, 32 k-points): 19 s on 16 vCPUs (AMD EPYC).", "Our DFT code, r²SCAN single point with band energies (12 atoms, 144 k-points, bands at 4 k-points): 18 s on 4 vCPUs (Intel Xeon).", "Our DFT code, r²SCAN DFPT Γ-point phonons, permittivity and Born charges with their ground state (12 atoms, 48 k-points, 4×4×4 k-mesh for the field's response in a reduced basis, 128-point k-mesh for the sum of the electric susceptibility): 4.0 min on 16 vCPUs (Intel Xeon).", "pydefect, finite-size charge corrections, 26 runs: 1 to 3 s each on 4 vCPUs, summing to 47 s.", "Its runs, timed or not, include those on the perfect crystal, and any on an element, but not those behind its hull of competing phases."]}}